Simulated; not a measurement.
{"formula": "RbCaAs", "space_group": "P4/nmm", "property": "large polarons", "method": {"name": "r²SCAN+rVV10, by Fröhlich's model and Feynman's solution of it, from the band masses, the Born charges and the vibrations at Γ, with the response to a field in r²SCAN", "program": "dft", "known_error": "In our tests on six simple semiconductors and halides, the electrons' coupling lay within 20% of the value that follows from measurements in five (listed by Devreese, arXiv:cond-mat/0004497) and was half of it in CuCl (whose measured phonon we took from memory), and holes, edges of d or f bands and compounds of Pb, Bi or Po weren't tested."}, "notes": ["Spin–orbit coupling is left out. Where an edge is made of the levels of As, other than s levels, it can change that carrier's mass severalfold, and the other values change with the mass.", "Masses are in electron masses, at the polar phonons' energy from each band edge, and α is the Fröhlich coupling. The model leaves out short-range forces, which can trap a carrier whatever its α.", "The remaining notes are on the crystal's structure and ground state.", "The gap in r²SCAN+rVV10 is typically 20 to 30% too narrow, by our tests."], "values": {"electron_frohlich_coupling": 1.51, "electron_polaron_binding_meV": 25, "electron_polaron_mass_m_e": 0.34, "hole_frohlich_coupling": 4.36, "hole_polaron_binding_meV": 76, "hole_polaron_mass_m_e": null, "mean_longitudinal_polar_phonon_meV": 16}, "structure": {"origin_choice": 2, "cell": {"a": 5.114, "c": 7.887}, "sites": [["Rb", "2c", 0.25, 0.25, 0.3733], ["Ca", "2a", 0.75, 0.25, 0], ["As", "2c", 0.25, 0.25, 0.8135]], "relaxed_in": "r²SCAN+rVV10", "starting_structure": "a calculated one from the Materials Project"}, "ground_state": {"method": "r²SCAN+rVV10", "program": "dft", "energy_above_hull_meV_per_atom": 0, "magnetic_order": "none"}, "notes_on_the_results": {"notes": ["ε∞ is 5.20 and ε₀ is 10.9, and 1/ε∞ − 1/ε₀, as a mean over directions, is 0.0997. The longitudinal polar modes that screen most lie between 7 and 29 meV. One mean stands for them only roughly.", "Electrons, at Γ: the conductivity mass is 0.26, and α uses ⟨√m⟩² = 0.26. Summed over the polar modes, α is 1.51, and with a mean phonon of 16 meV the length √(ħ/2mω) is 30.1 Å. The polaron is bound by 25.3 meV, and its mass is 0.34.", "Holes, at M: the conductivity mass is 1.7, and α uses ⟨√m⟩² = 2.0, over 2 bands. Summed over the polar modes, α is 4.36, and with a mean phonon of 16 meV the length √(ħ/2mω) is 10.7 Å. The polaron is bound by 75.9 meV, and its mass is 9.7. With the band's anisotropy, the coupling adds to the polaron's mass, to first order, as α = 7.21 would in a round band. The bands' mixing, which is left out, would make the polaron heavier. By direction and band, the masses run from about 0.62 to 22 or more, so one mass stands for them only roughly. The polaron's mass counts as no value, since at so strong a coupling it rises steeply with any error in α, and the carrier may trap itself.", "Each band within 0.12 eV of an edge is calculated out to 0.4 Å⁻¹ from it, and interpolated smoothly between the calculated directions. The conductivity mass is from the carriers' mean squared speed in those bands, by Boltzmann's weights. Their kT is set to two fifths of the phonons' energy, so that a parabolic band's current would be carried at that energy.", "For the coupling and the range of masses, a band is taken as a parabola in each direction, which understates α and the polaron's mass where it flattens further out. Where it doesn't reach the phonons' energy, the parabola is fitted where it comes nearest to that, and is rough. In the coupling, a split-off band counts by its Boltzmann factor at 300 K, or is left out if it's over 0.04 eV away and flat in some direction. A polaron's mass is the conductivity mass times the factor that Feynman's whole solution gives for the ellipsoid that best fits its band."]}, "run_times": {"this_property": ["r²SCAN+rVV10 finite-difference Γ-point phonons with their ground state (6 atoms, 72 k-points): 22 s on 16 vCPUs (AMD EPYC).", "r²SCAN DFPT permittivity and Born charges with their ground state (6 atoms, 72 k-points, further k-points of its own for the field's response): 36 s on 4 vCPUs (AMD EPYC).", "r²SCAN+rVV10 single point with band energies, 3 runs (6 atoms, 75 k-points): from 6 s (bands at 3 k-points) to 12 s (bands at 49 k-points) on 4 vCPUs (AMD EPYC), summing to 29 s.", "Together these used 10 vCPU-minutes."]}}